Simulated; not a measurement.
{"formula": "SrLa5F17", "space_group": "P1", "property": "Raman spectrum", "method": {"name": "harmonic modes at Γ, from force constants, Born charges and Raman tensors by perturbation theory in r²SCAN, with Placzek's formula for a powder's areas at 532 nm and 300 K, off resonance", "program": "The DFT code, with our own scripts for the modes, their symmetries and their areas", "known_error": "In our tests on 40 insulators, half of 110 measured Raman lines were met within 1.4%, and nine in ten within 7%; the line of largest area was the one that is measured strongest in 8 of 10 crystals (whose spectra we took from memory), and no efficiency was set against a measured one."}, "notes": ["Strongest means of largest area. Widths aren't calculated, and a narrow line may stand taller.", "Only a few kinds of bond are examined in naming a mode's motion, so it may also stretch others.", "Stability away from Γ wasn't calculated.", "The remaining notes are on the crystal's structure and ground state.", "The gap of a halide in r²SCAN is typically 25 to 35% too narrow, by our tests."], "caution": "Some of these results are doubtful; see the notes after them.", "structure": {"cell": {"a": 7.118, "b": 7.215, "c": 7.342, "alpha": 89.28, "beta": 89.6, "gamma": 60.61}, "sites": [["Sr", "1a", 0.0011, 0.009, -0.0025], ["La", "1a", 0.3438, 0.3278, 0.0323], ["La", "1a", 0.3442, 0.0101, 0.5267], ["La", "1a", 0.6478, 0.3584, 0.5311], ["La", "1a", 0.6794, 0.6729, 0.0323], ["La", "1a", 0.9943, 0.6639, 0.5312], ["F", "1a", 0.0257, 1.0074, 0.6452], ["F", "1a", 0.0276, 0.6378, 0.2016], ["F", "1a", 0.2601, 1.0301, 0.2131], ["F", "1a", 0.299, 0.3774, 0.6947], ["F", "1a", 0.3167, 0.6861, 0.4738], ["F", "1a", 0.3693, 0.3096, 0.3607], ["F", "1a", 0.3497, 0.6587, 0.9999], ["F", "1a", 0.383, 0.0038, 0.8597], ["F", "1a", 0.6571, 0.646, 0.6958], ["F", "1a", 0.6643, 0.0032, 0.1074], ["F", "1a", 0.7062, 0.3468, 0.2072], ["F", "1a", 0.6618, 0.2883, 0.8516], ["F", "1a", 0.6568, 0.7094, 0.3614], ["F", "1a", 0.6809, 0.009, 0.5483], ["F", "1a", 0.9437, 0.7316, 0.8485], ["F", "1a", 0.9955, 0.3384, 0.4886], ["F", "1a", 1.0035, 0.3519, -0.0401]], "relaxed_in": "r²SCAN", "starting_structure": "a calculated one from the Materials Project"}, "values": {"lines_allowed_by_symmetry": 66, "strongest_line_cm-1": 393, "strongest_line_percent_of_area": 8, "strongest_line_efficiency_1e-9_per_cm_per_sr": 7.6, "total_efficiency_1e-9_per_cm_per_sr": 91, "lines": [{"frequency_cm-1": 33, "symmetry": "A", "area_percent_of_strongest": null, "kinetic_energy_and_motion": "F 71%, La 28%"}, {"frequency_cm-1": 49, "symmetry": "A", "area_percent_of_strongest": null, "kinetic_energy_and_motion": "F 79%, La 21%"}, {"frequency_cm-1": 70, "symmetry": "A", "area_percent_of_strongest": 35, "kinetic_energy_and_motion": "La 75%"}, {"frequency_cm-1": 74, "symmetry": "A", "area_percent_of_strongest": 20, "kinetic_energy_and_motion": "La 57%, F 25%, Sr 17%"}, {"frequency_cm-1": 82, "symmetry": "A", "area_percent_of_strongest": 17, "kinetic_energy_and_motion": "F 66%, La 27%"}, {"frequency_cm-1": 86, "symmetry": "A", "area_percent_of_strongest": 11, "kinetic_energy_and_motion": "F 46%, La 45%"}, {"frequency_cm-1": 93, "symmetry": "A", "area_percent_of_strongest": 5, "kinetic_energy_and_motion": "La 47%, F 33%, Sr 20%"}, {"frequency_cm-1": 96, "symmetry": "A", "area_percent_of_strongest": 10, "kinetic_energy_and_motion": "F 42%, La 39%, Sr 19%"}, {"frequency_cm-1": 104, "symmetry": "A", "area_percent_of_strongest": 4, "kinetic_energy_and_motion": "La 50%, F 45%"}, {"frequency_cm-1": 107, "symmetry": "A", "area_percent_of_strongest": 23, "kinetic_energy_and_motion": "F 74%, La 20%"}, {"frequency_cm-1": 107, "symmetry": "A", "area_percent_of_strongest": 7, "kinetic_energy_and_motion": "La 51%, F 47%"}, {"frequency_cm-1": 121, "symmetry": "A", "area_percent_of_strongest": 8, "kinetic_energy_and_motion": "F 53%, La 37%"}, {"frequency_cm-1": 126, "symmetry": "A", "area_percent_of_strongest": 13, "kinetic_energy_and_motion": "F 48%, La 45%"}, {"frequency_cm-1": 135, "symmetry": "A", "area_percent_of_strongest": 17, "kinetic_energy_and_motion": "F 63%, La 28%"}, {"frequency_cm-1": 142, "symmetry": "A", "area_percent_of_strongest": 9, "kinetic_energy_and_motion": "La 47%, F 36%, Sr 17%"}, {"frequency_cm-1": 149, "symmetry": "A", "area_percent_of_strongest": 10, "kinetic_energy_and_motion": "F 56%, La 44%"}, {"frequency_cm-1": 153, "symmetry": "A", "area_percent_of_strongest": 8, "kinetic_energy_and_motion": "F 53%, Sr 27%, La 20%"}, {"frequency_cm-1": 153, "symmetry": "A", "area_percent_of_strongest": 7, "kinetic_energy_and_motion": "F 68%, La 29%"}, {"frequency_cm-1": 162, "symmetry": "A", "area_percent_of_strongest": 3, "kinetic_energy_and_motion": "F 69%, La 27%"}, {"frequency_cm-1": 163, "symmetry": "A", "area_percent_of_strongest": 4, "kinetic_energy_and_motion": "La 48%, Sr 28%, F 25%"}, {"frequency_cm-1": 167, "symmetry": "A", "area_percent_of_strongest": 6, "kinetic_energy_and_motion": "F 74%, La 24%"}, {"frequency_cm-1": 168, "symmetry": "A", "area_percent_of_strongest": 13, "kinetic_energy_and_motion": "F 70%, La 28%"}, {"frequency_cm-1": 171, "symmetry": "A", "area_percent_of_strongest": 5, "kinetic_energy_and_motion": "La 70%, F 24%"}, {"frequency_cm-1": 177, "symmetry": "A", "area_percent_of_strongest": 12, "kinetic_energy_and_motion": "F 53%, La 39%"}, {"frequency_cm-1": 180, "symmetry": "A", "area_percent_of_strongest": 15, "kinetic_energy_and_motion": "F 55%, La 35%"}, {"frequency_cm-1": 182, "symmetry": "A", "area_percent_of_strongest": 7, "kinetic_energy_and_motion": "F 63%, La 35%"}, {"frequency_cm-1": 184, "symmetry": "A", "area_percent_of_strongest": 8, "kinetic_energy_and_motion": "F 77%, La 23%"}, {"frequency_cm-1": 187, "symmetry": "A", "area_percent_of_strongest": 7, "kinetic_energy_and_motion": "F 70%, La 22%"}, {"frequency_cm-1": 195, "symmetry": "A", "area_percent_of_strongest": 11, "kinetic_energy_and_motion": "F 87%"}, {"frequency_cm-1": 196, "symmetry": "A", "area_percent_of_strongest": 13, "kinetic_energy_and_motion": "F 86%"}, {"frequency_cm-1": 202, "symmetry": "A", "area_percent_of_strongest": 12, "kinetic_energy_and_motion": "F 67%, La 28%"}, {"frequency_cm-1": 208, "symmetry": "A", "area_percent_of_strongest": 5, "kinetic_energy_and_motion": "F 85%"}, {"frequency_cm-1": 214, "symmetry": "A", "area_percent_of_strongest": 5, "kinetic_energy_and_motion": "F 87%"}, {"frequency_cm-1": 218, "symmetry": "A", "area_percent_of_strongest": 13, "kinetic_energy_and_motion": "F 85%"}, {"frequency_cm-1": 228, "symmetry": "A", "area_percent_of_strongest": 16, "kinetic_energy_and_motion": "F 88%; stretches La–F"}, {"frequency_cm-1": 231, "symmetry": "A", "area_percent_of_strongest": 11, "kinetic_energy_and_motion": "F 87%; stretches La–F"}, {"frequency_cm-1": 236, "symmetry": "A", "area_percent_of_strongest": 31, "kinetic_energy_and_motion": "F 88%; stretches La–F"}, {"frequency_cm-1": 238, "symmetry": "A", "area_percent_of_strongest": 15, "kinetic_energy_and_motion": "F 79%, La 18%"}, {"frequency_cm-1": 245, "symmetry": "A", "area_percent_of_strongest": 33, "kinetic_energy_and_motion": "F 87%; stretches La–F"}, {"frequency_cm-1": 256, "symmetry": "A", "area_percent_of_strongest": 18, "kinetic_energy_and_motion": "F 86%"}, {"frequency_cm-1": 262, "symmetry": "A", "area_percent_of_strongest": 8, "kinetic_energy_and_motion": "F 86%; stretches La–F"}, {"frequency_cm-1": 273, "symmetry": "A", "area_percent_of_strongest": 11, "kinetic_energy_and_motion": "F 90%; stretches La–F"}, {"frequency_cm-1": 274, "symmetry": "A", "area_percent_of_strongest": 18, "kinetic_energy_and_motion": "F 80%, La 18%"}, {"frequency_cm-1": 278, "symmetry": "A", "area_percent_of_strongest": 17, "kinetic_energy_and_motion": "F 96%"}, {"frequency_cm-1": 289, "symmetry": "A", "area_percent_of_strongest": 35, "kinetic_energy_and_motion": "F 95%"}, {"frequency_cm-1": 294, "symmetry": "A", "area_percent_of_strongest": 14, "kinetic_energy_and_motion": "F 95%; stretches La–F"}, {"frequency_cm-1": 296, "symmetry": "A", "area_percent_of_strongest": 9, "kinetic_energy_and_motion": "F 97%; stretches La–F"}, {"frequency_cm-1": 301, "symmetry": "A", "area_percent_of_strongest": 18, "kinetic_energy_and_motion": "F 94%; stretches La–F"}, {"frequency_cm-1": 304, "symmetry": "A", "area_percent_of_strongest": 33, "kinetic_energy_and_motion": "F 97%; stretches La–F"}, {"frequency_cm-1": 310, "symmetry": "A", "area_percent_of_strongest": 15, "kinetic_energy_and_motion": "F 96%; stretches La–F"}, {"frequency_cm-1": 316, "symmetry": "A", "area_percent_of_strongest": 11, "kinetic_energy_and_motion": "F 97%; stretches La–F"}, {"frequency_cm-1": 321, "symmetry": "A", "area_percent_of_strongest": 16, "kinetic_energy_and_motion": "F 98%; stretches La–F"}, {"frequency_cm-1": 326, "symmetry": "A", "area_percent_of_strongest": 30, "kinetic_energy_and_motion": "F 97%; stretches La–F"}, {"frequency_cm-1": 334, "symmetry": "A", "area_percent_of_strongest": 29, "kinetic_energy_and_motion": "F 97%; stretches La–F"}, {"frequency_cm-1": 337, "symmetry": "A", "area_percent_of_strongest": 51, "kinetic_energy_and_motion": "F 97%; stretches La–F"}, {"frequency_cm-1": 346, "symmetry": "A", "area_percent_of_strongest": 38, "kinetic_energy_and_motion": "F 99%; stretches La–F"}, {"frequency_cm-1": 351, "symmetry": "A", "area_percent_of_strongest": 17, "kinetic_energy_and_motion": "F 99%; stretches La–F"}, {"frequency_cm-1": 357, "symmetry": "A", "area_percent_of_strongest": 61, "kinetic_energy_and_motion": "F 99%; stretches La–F"}, {"frequency_cm-1": 367, "symmetry": "A", "area_percent_of_strongest": 52, "kinetic_energy_and_motion": "F 99%; stretches La–F"}, {"frequency_cm-1": 368, "symmetry": "A", "area_percent_of_strongest": 73, "kinetic_energy_and_motion": "F 97%; stretches La–F"}, {"frequency_cm-1": 374, "symmetry": "A", "area_percent_of_strongest": 57, "kinetic_energy_and_motion": "F 99%; stretches La–F"}, {"frequency_cm-1": 393, "symmetry": "A", "area_percent_of_strongest": 100, "kinetic_energy_and_motion": "F 99%"}, {"frequency_cm-1": 435, "symmetry": "A", "area_percent_of_strongest": 4, "kinetic_energy_and_motion": "F 100%; stretches La–F"}, {"frequency_cm-1": 438, "symmetry": "A", "area_percent_of_strongest": 3, "kinetic_energy_and_motion": "F 100%; stretches La–F"}, {"frequency_cm-1": 440, "symmetry": "A", "area_percent_of_strongest": 11, "kinetic_energy_and_motion": "F 100%; stretches La–F"}, {"frequency_cm-1": 445, "symmetry": "A", "area_percent_of_strongest": 4, "kinetic_energy_and_motion": "F 100%; stretches La–F"}], "optical_modes_by_where_symmetry_allows_them": {"Raman and infrared": "66A"}, "mean_electronic_permittivity": 2.63}, "ground_state": {"method": "r²SCAN", "program": "dft", "energy_above_hull_meV_per_atom": 28, "magnetic_order": "none"}, "notes_on_the_results": {"notes": ["Its lines under 50 cm⁻¹ aren't counted among the strongest, in the shares or in the efficiencies. They lie close to the laser's own line, and their areas go nearly as the inverse square of an unsure frequency. As calculated, and in percent of the strongest line above 50 cm⁻¹, those areas are 42 at 33 and 21 at 49 cm⁻¹.", "The line at 368 cm⁻¹ is 73% as strong as the strongest, so the calculation's error could make them change places.", "In the vibration at 393 cm⁻¹, with the largest move of an atom taken as 0.1 Å, the first-order changes of length include −0.04 to +0.09 Å for La–F (2.37 to 2.84 Å long, and changing most at 2.39) and −0.09 to −0.03 Å for Sr–F (2.49 to 2.98 Å long, and changing most at 2.50).", "For the three strongest lines above 50 cm⁻¹, the sites with at least 15% of the kinetic energy are: F12 (20%) and F15 (16%) in the A line at 393 cm⁻¹; F16 (40%) in the A line at 368 cm⁻¹; F17 (27%) in the A line at 357 cm⁻¹. An element's sites are numbered in the structure's order.", "Polar modes are given at their transverse frequencies, with only the Raman area that is scattered within about 15 cm⁻¹ of those. Their longitudinal and oblique waves scatter at other frequencies, up to 458 cm⁻¹, and are left out of the lines, the total and the shares.", "The remaining notes are on the crystal's structure and ground state.", "The crystal's relaxation moved far from the starting structure."]}, "run_times": {"this_property": ["r²SCAN DFPT Γ-point phonons, permittivity and Born charges with their ground state (23 atoms, 48 k-points, further k-points of its own for the field's response): 89 s on 16 vCPUs (AMD EPYC).", "r²SCAN DFPT Raman tensors and χ⁽²⁾ with their ground state (23 atoms, 3×3×3 k-mesh, further k-points of its own for the field's response): 77 s on 16 vCPUs (AMD EPYC).", "Together these used 44 vCPU-minutes."]}}